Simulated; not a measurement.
{"formula": "SrS", "space_group": "Fm-3m", "property": "a structure, formation energy and energy above competing phases from up to four learned potentials", "method": {"name": "a look by learned potentials, starting from the crystal as relaxed in r²SCAN+rVV10", "program": "UPET 0.3.1; MACE 0.3.16; ASE 3.30", "run_in": "the learned potential PET-MAD", "as_run": ["Learned potentials relaxed the crystal again, with its symmetry kept, so the structure and all values here come from their relaxations and not from DFT's. They give no moments and no gap. This is PET-MAD's structure."], "in_general": "Up to four learned potentials, and not DFT, relax the crystal, its elements and its likeliest competing phases: PET-MAD 1.6 and PET-OMATPES, which learned r²SCAN, and PET-OMat and MACE-MPA-0, which learned PBE. The first that suits it gives the values. None has dispersion or tells magnetic orders apart. For nine in ten dense, nonmagnetic crystals, volume was within 1% of r²SCAN's, and energy above competing phases within 25 meV per atom. ASE relaxes each structure, and our own scripts compare their energies. A gas is taken as a solid, with a fixed correction to r²SCAN's gas in the potentials that learned that functional."}, "notes": ["potential | learned from | space group | volume (Å³ per atom) | formation energy (eV per atom) | height above the lowest mixture (meV per atom)", "Fixed settings of the potentials' relaxations of a crystal and its competing phases, unless a run says otherwise: BFGS moves the atoms and the cell together, in steps of up to 0.15 Å, until the forces are under 0.003 eV/Å or ten energies in a row lie within 0.04 meV per atom. It stops after 300 steps, or fewer in a cell of over 20 atoms, and has then settled only if its energy moved by under 2 meV per atom in the last fifth of those steps."], "structure": {"cell": {"a": 6.017}, "sites": [["Sr", "4a", 0, 0, 0], ["S", "4b", 0.5, 0.5, 0.5]], "relaxed_in": "r²SCAN+rVV10", "starting_structure": "a measured one from the Crystallography Open Database"}, "values": {"volume_in_a_learned_potential_at_its_own_relaxed_structure_in_Å³_per_atom": 27.65, "formation_energy_in_a_learned_potential_at_its_own_relaxed_structures_in_eV_per_atom": -2.484, "energy_above_competing_phases_in_a_learned_potential_at_its_own_relaxed_structures_in_meV_per_atom": -387}, "notes_on_the_results": {"notes": ["Learned potentials relaxed the crystal again, with its symmetry kept, so the structure and all values here come from their relaxations and not from DFT's. They give no moments and no gap. This is PET-MAD's structure.", "Relaxed SrS: space group Fm-3m, 2 atoms in the primitive cell, 27.65 Å³ per atom, 3.59 g/cm³", "{\"group\": \"Fm-3m\", \"cell\": {\"a\": 6.048}, \"sites\": [[\"Sr\", \"4a\", 0, 0, 0], [\"S\", \"4b\", 0.5, 0.5, 0.5]]}", "Neighbours: Sr has 6 S at 3.02 Å [SrS₆ octahedron]. S has 6 Sr at 3.02 Å.", "PET-MAD | r²SCAN | Fm-3m | 27.65 | −2.484 | −387", "PET-OMATPES | r²SCAN | Fm-3m | 27.65 | −2.442 | −375", "PET-OMat | PBE | Fm-3m | 27.84 | −2.143 | −347", "MACE-MPA-0 | PBE | Fm-3m | 27.81 | −2.144 | −348", "Each potential's energies are on its own scale. It relaxed the elements too, and the listed phases that were likeliest to compete: 3 compounds of other formulas. In PET-MAD the energy above these competing phases is −387 meV per atom, which is the height above the mixture.", "In each potential, the lowest mixture is 69% Sr₆S₅ (from Alexandria, space group C2/m) and 31% Sr₂S₃ (structure by analogy, space group Pnma), by atoms.", "Relaxing the crystal took 2 steps in PET-MAD, 0 steps in PET-OMATPES (from PET-MAD's result), 2 steps in PET-OMat and 2 steps in MACE-MPA-0."]}, "run_times": {"this_calculation": ["The learned potentials MACE-MPA-0, PET-MAD, PET-OMat and PET-OMATPES, relaxation in each, 8 runs: from 10 s (2 atoms) to 1.9 min (32 atoms) on 4 vCPUs (AMD EPYC), summing to 3.9 min."]}}